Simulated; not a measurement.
{"material": "YGa on GaN(000-1)", "family": "contacts to nitride semiconductors", "design": {"semiconductor": "GaN", "face": "(000-1)", "contact": "YGa"}, "name": "YGa on GaN(000-1)", "semiconductor": "GaN", "semiconductor_face": "(000-1)", "contact": "YGa", "contact_structure": "relaxed from COD 2310244", "contact_space_group": "Cmcm", "spin": "none, so any magnetic order is left out", "terminating_element": null, "segregated_element": null, "method": "Periodic cells of alternating semiconductor and contact, each with two interfaces and its own orientation of the contact, which takes the strain. The learned potential PET-MAD chose each cell's endings and arrangement. Our DFT code then relaxed all but the semiconductor's middle in r²SCAN (PAW, 480 eV). A barrier joins r²SCAN's Fermi level to the bulk's HSE06 band edges through the electrostatic potential in that middle, with spin–orbit coupling in the valence edge. It is the named face's, and the interface energy is the mean of that face's and the opposite one's. The interface energy is against the bulk semiconductor and the strained contact, whose strain energy is the learned potential's, at the chemical potentials given, which are in the middle of any range that is left free, and against the pure element for any added atoms. That with no reservoir has each cell at the potentials that favour it least, of those that the two crystals allow. A relaxation has settled once its forces are under 0.12 eV/Å and the next step promises under 0.03 eV, or once they are under 0.35 eV/Å and two steps have gained under 0.03 eV.", "check_against_measurements": {"summary": "This method failed its comparison with measurements on such contacts. Against published electron barriers of 13 contacts on GaN and AlN, it was 1.16 eV off (root mean square), though studies of n-type and p-type layers differ by more than that among themselves. Within one study, the difference between two contacts was 1.00 eV off, which is worse than the 0.42 eV of predicting none. AlGaN₂, BN, most compounds and interface energies are unchecked. That comparison came before the search was made to favour stoichiometric faces, and a rerun of most of its cases was still worse than predicting none. The calculated gaps of GaN and AlN are 3.15 and 5.61 eV, against a measured 3.43 (Liu et al., MRS Proceedings) and 6.02 (Physical Review B 82, 075208, 2010). So these values are this method's, and aren't known to be a real contact's.", "properties": {}}, "notes": ["on this polar face the barrier is rough, as the potential's slope in the semiconductor's middle is followed in a straight line to the face", "every interface is clean and at 0 K; the search lets the outer 3 to 4 Å of each crystal mix, which for a reactive metal can take up most or all of the contact, as that may be only 11 Å thick", "the search is short and can miss the lowest arrangement, and the barriers have no image lowering or band bending", "the k-mesh is shifted to leave out the zone's centre, so states at a band's very edge aren't sampled; a negative barrier means that the Fermi level lies in the band, and its size is rough", "VASP supplied the band edges' small steps from the k-mesh to the true extrema, and the spin–orbit shift", "in choosing the cells, any more or less N than a stoichiometric face has was priced at whichever end of the semiconductor's range of chemical potentials favours it least", "the search could add or remove outer atoms, so the element that meets the contact needn't be the one that usually ends this face"], "caution": "Some of these results are doubtful; see the notes after them.", "electron_barrier_eV": 0.33, "hole_barrier_eV": 2.82, "hse06_band_gap_eV": 3.15, "interface_energy_J_per_m2": 0.72, "interface_energy_with_no_reservoir_J_per_m2": 1.51, "values_are": "means over the cells", "cells_without_a_result": 0, "barrier_standard_error_eV": 0.24, "barrier_standard_error_is": "from these cells' scatter", "chemical_potentials_against_the_elements_eV": {"Ga": -0.65, "N": -0.65, "Y": -0.9}, "cells": [{"contact_face": "(001)", "contact_strains_percent": [-0.4, -6.0], "area_angstrom2": 44.0, "formula": "Ga55N45Y19", "electron_barrier_eV": 0.12, "hole_barrier_eV": 3.03, "interface_energy_J_per_m2": 0.45, "rough_electron_barrier_at_the_opposite_face_eV": 1.19, "depth_of_the_deepest_atom_whose_bonding_differs_from_the_bulks_angstrom": 5.3, "k_mesh": [6, 4, 1], "largest_force_eV_per_angstrom": 0.107, "relaxation_settled": true, "thickest_mixed_layer_angstrom": 2.5, "contact_atoms": 34, "contact_atoms_over_3.6_angstrom_from_the_semiconductors": 17, "structure_from_the_learned_potential": {"lattice_angstrom": [[4.783, 2.761, 0.0], [-6.377, 5.523, 0.0], [-4.476, 2.316, 39.929]], "species": ["Ga", "Y", "Ga", "Y", "Ga", "N", "N", "Y", "Y", "Ga", "N", "N", "Y", "Y", "N", "Ga", "Ga", "N", "N", "N", "N", "Ga", "Ga", "Ga", "Ga", "Ga", "Ga", "Ga", "Ga", "N", "N", "N", "N", "N", "Ga", "Ga", "Ga", "Ga", "Ga", "N", "N", "N", "N", "N", "Ga", "Ga", "Ga", "Ga", "Ga", "N", "N", "N", "N", "N", "Ga", "Ga", "Ga", "Ga", "Ga", "N", "N", "N", "N", "N", "Ga", "Ga", "Ga", "Ga", "Ga", "N", "N", "N", "N", "N", "Ga", "Ga", "Ga", "Ga", "Ga", "N", "N", "N", "N", "N", "Ga", "Ga", "Ga", "Ga", "Ga", "N", "N", "N", "N", "N", "Y", "Y", "Y", "Ga", "N", "Ga", "Ga", "Y", "Y", "Ga", "Ga", "Y", "Y", "Ga", "Ga", "Y", "Y", "Ga", "Ga", "Y", "Y", "Ga", "Ga", "Y", "Y"], "cartesian_positions_angstrom": [[-0.327, 5.687, -14.512], [-2.074, 3.238, -14.441], [2.751, 2.983, -14.218], [0.993, 0.596, -14.167], [-4.086, 3.958, -12.448], [-4.313, 5.839, -12.284], [-2.091, 3.724, -12.186], [-2.109, 6.086, -12.149], [0.328, 3.813, -11.972], [-1.191, 1.175, -11.882], [-0.112, 5.813, -10.839], [2.083, 3.498, -10.436], [1.581, 1.077, -10.304], [-2.714, 3.126, -10.016], [-2.882, 5.385, -9.472], [-1.192, 6.281, -9.163], [3.05, 3.412, -8.663], [0.035, -0.074, -9.115], [-1.609, 2.729, -7.796], [0.071, 5.648, -7.743], [1.605, 2.565, -7.584], [0.064, 3.697, -7.946], [-5.581, 6.19, -7.487], [-3.33, 4.608, -7.723], [-3.197, 5.507, -5.46], [-1.626, 2.724, -5.64], [-0.028, 5.564, -5.612], [0.007, 0.019, -5.419], [1.631, 2.744, -5.524], [-4.733, 6.473, -4.797], [-3.196, 3.626, -4.9], [-1.593, 6.438, -4.893], [3.169, 3.702, -4.888], [-0.022, 3.683, -5.033], [-4.783, 6.443, -2.917], [-3.188, 3.682, -2.917], [-1.594, 6.443, -2.917], [3.188, 3.682, -2.917], [0.0, 3.682, -2.917], [-3.188, 5.522, -2.277], [-1.594, 2.761, -2.277], [0.0, 5.522, -2.277], [0.0, 0.0, -2.277], [1.594, 2.761, -2.277], [-3.188, 5.522, -0.32], [-1.594, 2.761, -0.32], [0.0, 5.522, -0.32], [0.0, 0.0, -0.32], [1.594, 2.761, -0.32], [-4.783, 6.443, 0.32], [-3.188, 3.682, 0.32], [-1.594, 6.443, 0.32], [3.188, 3.682, 0.32], [0.0, 3.682, 0.32], [-4.783, 6.443, 2.277], [-3.188, 3.682, 2.277], [-1.594, 6.443, 2.277], [3.188, 3.682, 2.277], [0.0, 3.682, 2.277], [-3.188, 5.522, 2.917], [-1.594, 2.761, 2.917], [0.0, 5.522, 2.917], [0.0, 0.0, 2.917], [1.594, 2.761, 2.917], [-3.187, 5.523, 4.858], [-1.595, 2.766, 4.857], [-0.002, 5.526, 4.862], [0.003, 0.002, 4.859], [1.596, 2.766, 4.858], [-4.78, 6.447, 5.513], [-3.189, 3.682, 5.519], [-1.599, 6.446, 5.519], [3.192, 3.686, 5.513], [-0.001, 3.681, 5.513], [3.204, 3.697, 7.44], [-4.766, 6.449, 7.442], [-0.003, 3.686, 7.442], [-3.202, 3.678, 7.454], [-1.611, 6.439, 7.456], [1.61, 2.777, 8.095], [0.014, 0.015, 8.103], [-0.02, 5.515, 8.098], [-1.592, 2.766, 8.124], [-3.204, 5.512, 8.129], [1.643, 2.841, 9.993], [-6.288, 5.514, 10.007], [-0.088, 5.524, 10.023], [-1.645, 2.804, 10.044], [-3.213, 5.435, 10.072], [-1.645, 6.454, 10.722], [-3.261, 3.607, 10.745], [0.034, 3.69, 10.797], [1.618, 1.003, 10.829], [3.242, 3.682, 10.842], [-0.015, 2.001, 12.349], [-3.058, 7.26, 12.376], [1.102, 5.242, 12.796], [-2.046, 4.667, 13.714], [1.546, 2.48, 13.848], [2.714, 3.682, 14.98], [-0.87, 6.459, 14.975], [-4.035, 6.142, 15.281], [-0.303, 3.163, 15.362], [1.583, 2.502, 17.382], [-1.724, 5.231, 17.15], [4.525, 2.787, 17.355], [1.303, 5.639, 17.108], [2.532, 3.728, 19.364], [-0.613, 6.464, 19.333], [-0.516, 3.39, 19.278], [-3.641, 6.084, 19.348], [1.501, 2.514, 21.423], [-1.635, 5.253, 21.406], [4.549, 2.863, 21.403], [1.369, 5.596, 21.42], [2.555, 3.749, 23.485], [-0.646, 6.457, 23.492], [-0.506, 3.392, 23.545], [-3.641, 6.065, 23.448]]}, "structure_relaxed_in_r2scan": {"lattice_angstrom": [[4.783, 2.761, 0.0], [-6.377, 5.523, 0.0], [-4.388, 2.234, 39.787]], "species": ["Ga", "Y", "Ga", "Y", "Ga", "N", "N", "Y", "Y", "Ga", "N", "N", "Y", "Y", "N", "Ga", "Ga", "N", "N", "N", "N", "Ga", "Ga", "Ga", "Ga", "Ga", "Ga", "Ga", "Ga", "N", "N", "N", "N", "N", "Ga", "Ga", "Ga", "Ga", "Ga", "N", "N", "N", "N", "N", "Ga", "Ga", "Ga", "Ga", "Ga", "N", "N", "N", "N", "N", "Ga", "Ga", "Ga", "Ga", "Ga", "N", "N", "N", "N", "N", "Ga", "Ga", "Ga", "Ga", "Ga", "N", "N", "N", "N", "N", "Ga", "Ga", "Ga", "Ga", "Ga", "N", "N", "N", "N", "N", "Ga", "Ga", "Ga", "Ga", "Ga", "N", "N", "N", "N", "N", "Y", "Y", "Y", "Ga", "N", "Ga", "Ga", "Y", "Y", "Ga", "Ga", "Y", "Y", "Ga", "Ga", "Y", "Y", "Ga", "Ga", "Y", "Y", "Ga", "Ga", "Y", "Y"], "cartesian_positions_angstrom": [[-0.417, 5.752, -14.326], [-2.173, 3.29, -14.26], [2.648, 3.01, -14.12], [0.883, 0.613, -14.029], [-4.156, 4.017, -12.261], [-4.37, 5.918, -12.186], [-2.177, 3.773, -12.004], [-2.189, 6.128, -11.931], [0.224, 3.886, -11.706], [-1.308, 1.278, -11.871], [-0.167, 5.931, -10.687], [2.138, 3.556, -10.451], [1.44, 1.136, -10.229], [-2.773, 3.166, -9.723], [-2.981, 5.477, -9.358], [-1.231, 6.32, -9.002], [2.913, 3.327, -8.656], [-0.058, -0.051, -9.061], [-1.407, 2.308, -7.62], [0.154, 5.847, -7.69], [1.494, 2.596, -7.588], [-0.061, 3.563, -8.507], [-6.063, 6.543, -7.459], [-3.714, 4.953, -7.653], [-3.163, 5.518, -5.429], [-1.592, 2.683, -5.642], [0.031, 5.542, -5.683], [0.046, -0.01, -5.403], [1.622, 2.759, -5.557], [-4.724, 6.475, -4.781], [-3.156, 3.623, -4.883], [-1.542, 6.421, -4.873], [3.181, 3.659, -4.843], [-0.008, 3.682, -4.984], [-4.783, 6.443, -2.917], [-3.188, 3.682, -2.917], [-1.594, 6.443, -2.917], [3.188, 3.682, -2.917], [0.0, 3.682, -2.917], [-3.188, 5.522, -2.277], [-1.594, 2.761, -2.277], [0.0, 5.522, -2.277], [0.0, 0.0, -2.277], [1.594, 2.761, -2.277], [-3.188, 5.522, -0.32], [-1.594, 2.761, -0.32], [0.0, 5.522, -0.32], [0.0, 0.0, -0.32], [1.594, 2.761, -0.32], [-4.783, 6.443, 0.32], [-3.188, 3.682, 0.32], [-1.594, 6.443, 0.32], [3.188, 3.682, 0.32], [0.0, 3.682, 0.32], [-4.783, 6.443, 2.277], [-3.188, 3.682, 2.277], [-1.594, 6.443, 2.277], [3.188, 3.682, 2.277], [0.0, 3.682, 2.277], [-3.188, 5.522, 2.917], [-1.594, 2.761, 2.917], [0.0, 5.522, 2.917], [0.0, 0.0, 2.917], [1.594, 2.761, 2.917], [-3.189, 5.527, 4.865], [-1.598, 2.772, 4.864], [-0.005, 5.531, 4.869], [0.001, 0.005, 4.865], [1.594, 2.769, 4.864], [-4.781, 6.452, 5.506], [-3.192, 3.688, 5.515], [-1.602, 6.451, 5.516], [3.191, 3.692, 5.502], [-0.002, 3.688, 5.506], [3.203, 3.708, 7.443], [-4.767, 6.458, 7.451], [-0.005, 3.699, 7.453], [-3.209, 3.691, 7.47], [-1.615, 6.448, 7.472], [1.61, 2.787, 8.074], [0.012, 0.027, 8.088], [-0.025, 5.528, 8.092], [-1.596, 2.776, 8.101], [-3.207, 5.525, 8.128], [1.648, 2.848, 10.0], [-6.302, 5.536, 10.02], [-0.085, 5.539, 10.053], [-1.645, 2.818, 10.045], [-3.218, 5.461, 10.11], [-1.651, 6.481, 10.708], [-3.258, 3.62, 10.718], [0.029, 3.698, 10.736], [1.612, 1.028, 10.809], [3.25, 3.703, 10.802], [-0.01, 2.056, 12.358], [-3.029, 7.292, 12.467], [1.136, 5.286, 12.879], [-1.976, 4.686, 13.672], [1.556, 2.526, 13.816], [2.774, 3.646, 14.98], [-0.839, 6.389, 15.09], [-4.01, 6.08, 15.3], [-0.292, 3.166, 15.385], [1.562, 2.413, 17.418], [-1.714, 5.178, 17.243], [4.52, 2.751, 17.368], [1.323, 5.588, 17.15], [2.521, 3.678, 19.368], [-0.647, 6.399, 19.354], [-0.505, 3.318, 19.311], [-3.663, 6.04, 19.405], [1.499, 2.474, 21.459], [-1.652, 5.199, 21.444], [4.542, 2.822, 21.394], [1.356, 5.564, 21.415], [2.549, 3.699, 23.492], [-0.652, 6.419, 23.481], [-0.516, 3.339, 23.553], [-3.672, 6.036, 23.47]]}}, {"contact_face": "(001)", "contact_strains_percent": [1.9, -2.1], "area_angstrom2": 70.4, "formula": "Ga84N71Y24", "electron_barrier_eV": 0.81, "hole_barrier_eV": 2.34, "interface_energy_J_per_m2": 0.82, "rough_electron_barrier_at_the_opposite_face_eV": 1.14, "depth_of_the_deepest_atom_whose_bonding_differs_from_the_bulks_angstrom": 5.2, "k_mesh": [4, 4, 1], "largest_force_eV_per_angstrom": 0.097, "relaxation_settled": true, "thickest_mixed_layer_angstrom": 2.3, "contact_atoms": 44, "contact_atoms_over_3.6_angstrom_from_the_semiconductors": 20, "structure_from_the_learned_potential": {"lattice_angstrom": [[6.377, 5.523, 0.0], [-6.377, 5.523, 0.0], [1.721, 0.754, 37.774]], "species": ["Ga", "Ga", "Ga", "N", "Y", "Y", "Y", "N", "N", "Y", "Y", "N", "N", "Y", "Ga", "Ga", "Ga", "N", "N", "N", "N", "N", "Ga", "N", "N", "Ga", "Ga", "N", "Ga", "Ga", "Ga", "Ga", "Ga", "Ga", "Ga", "Ga", "Ga", "Ga", "Ga", "N", "N", "N", "N", "N", "N", "N", "N", "Ga", "Ga", "Ga", "Ga", "Ga", "Ga", "Ga", "Ga", "N", "N", "N", "N", "N", "N", "N", "N", "Ga", "Ga", "Ga", "Ga", "Ga", "Ga", "Ga", "Ga", "N", "N", "N", "N", "N", "N", "N", "N", "Ga", "Ga", "Ga", "Ga", "Ga", "Ga", "Ga", "Ga", "N", "N", "N", "N", "N", "N", "N", "N", "Ga", "Ga", "Ga", "Ga", "Ga", "Ga", "Ga", "Ga", "N", "N", "N", "N", "N", "N", "N", "N", "Ga", "Ga", "Ga", "Ga", "Ga", "Ga", "Ga", "Ga", "N", "N", "N", "N", "N", "N", "N", "N", "Ga", "Ga", "Ga", "Ga", "Ga", "Ga", "Ga", "Ga", "N", "N", "N", "N", "N", "N", "N", "N", "Y", "Y", "Y", "Ga", "N", "Y", "Y", "Ga", "N", "Ga", "Y", "Ga", "Y", "Y", "Y", "Ga", "Ga", "Ga", "Ga", "Ga", "Ga", "Y", "Y", "Y", "Y", "Y", "Y", "Ga", "Ga", "Ga", "Ga", "Ga", "Ga", "Y", "Y", "Y"], "cartesian_positions_angstrom": [[-0.084, 8.438, -13.31], [2.488, 2.694, -13.264], [-2.328, 2.656, -12.931], [0.133, 4.783, -12.902], [2.097, 5.826, -12.781], [-1.864, 5.773, -12.821], [-6.289, 6.022, -12.818], [-0.298, 9.61, -11.713], [1.517, 2.007, -11.732], [1.729, 8.917, -11.06], [-2.212, 8.858, -10.802], [-2.082, 6.252, -10.644], [2.212, 5.002, -10.572], [0.366, 3.759, -10.995], [-4.052, 6.216, -10.564], [-1.511, 6.279, -8.749], [1.95, 5.99, -8.897], [1.977, 8.017, -9.045], [-1.31, 8.244, -8.793], [-3.006, 5.376, -7.587], [-1.474, 2.626, -7.544], [0.148, 5.476, -7.94], [0.371, 8.731, -7.854], [1.791, 2.622, -7.468], [0.164, 10.842, -7.498], [-3.134, 3.491, -8.033], [4.944, 6.247, -7.764], [3.305, 5.36, -7.564], [-4.669, 6.273, -8.209], [3.682, 3.383, -7.573], [0.187, 3.594, -7.752], [-3.114, 5.493, -5.583], [-1.628, 8.328, -5.494], [-1.611, 2.742, -5.454], [0.018, 5.592, -5.601], [1.498, 8.306, -5.62], [0.066, -0.063, -5.487], [1.634, 2.703, -5.457], [3.141, 5.528, -5.53], [-4.726, 6.396, -4.891], [3.118, 3.727, -4.808], [-3.205, 3.659, -4.916], [-1.567, 6.444, -4.92], [-0.037, 9.209, -4.796], [4.799, 6.414, -4.939], [0.004, 3.703, -4.995], [1.581, 6.465, -4.926], [-4.783, 6.443, -2.917], [3.188, 3.682, -2.917], [-3.188, 3.682, -2.917], [-1.594, 6.443, -2.917], [0.0, 9.204, -2.917], [4.783, 6.443, -2.917], [0.0, 3.682, -2.917], [1.594, 6.443, -2.917], [-3.188, 5.522, -2.277], [-1.594, 8.284, -2.277], [-1.594, 2.761, -2.277], [0.0, 5.522, -2.277], [1.594, 8.284, -2.277], [0.0, 0.0, -2.277], [1.594, 2.761, -2.277], [3.188, 5.522, -2.277], [-3.188, 5.522, -0.32], [-1.594, 8.284, -0.32], [-1.594, 2.761, -0.32], [0.0, 5.522, -0.32], [1.594, 8.284, -0.32], [0.0, 0.0, -0.32], [1.594, 2.761, -0.32], [3.188, 5.522, -0.32], [-4.783, 6.443, 0.32], [3.188, 3.682, 0.32], [-3.188, 3.682, 0.32], [-1.594, 6.443, 0.32], [0.0, 9.204, 0.32], [4.783, 6.443, 0.32], [0.0, 3.682, 0.32], [1.594, 6.443, 0.32], [-4.783, 6.443, 2.277], [3.188, 3.682, 2.277], [-3.188, 3.682, 2.277], [-1.594, 6.443, 2.277], [0.0, 9.204, 2.277], [4.783, 6.443, 2.277], [0.0, 3.682, 2.277], [1.594, 6.443, 2.277], [-3.188, 5.522, 2.917], [-1.594, 8.284, 2.917], [-1.594, 2.761, 2.917], [0.0, 5.522, 2.917], [1.594, 8.284, 2.917], [0.0, 0.0, 2.917], [1.594, 2.761, 2.917], [3.188, 5.522, 2.917], [-3.19, 5.525, 4.861], [-1.592, 8.287, 4.866], [-1.592, 2.761, 4.864], [0.003, 5.523, 4.861], [1.592, 8.289, 4.864], [-0.002, 0.005, 4.861], [1.594, 2.759, 4.862], [3.191, 5.532, 4.862], [-4.786, 6.44, 5.52], [3.183, 3.691, 5.498], [-3.187, 3.684, 5.506], [-1.593, 6.438, 5.504], [0.001, 9.215, 5.514], [4.785, 6.445, 5.531], [0.001, 3.681, 5.51], [1.595, 6.447, 5.513], [3.181, 3.694, 7.429], [0.006, 3.679, 7.446], [1.598, 6.452, 7.454], [-0.006, 9.229, 7.456], [-3.187, 3.688, 7.44], [4.794, 6.449, 7.479], [-4.802, 6.428, 7.464], [-1.587, 6.431, 7.443], [-1.608, 8.282, 8.029], [1.602, 2.749, 8.086], [1.596, 8.297, 8.086], [-1.599, 2.776, 8.108], [3.191, 5.535, 8.128], [0.018, 5.515, 8.103], [6.368, 5.53, 8.189], [-3.198, 5.524, 8.108], [-1.62, 8.275, 9.937], [1.626, 2.749, 10.005], [1.569, 8.372, 9.998], [-1.579, 2.836, 10.032], [3.199, 5.528, 10.059], [0.032, 5.439, 10.043], [6.329, 5.48, 10.175], [-3.15, 5.551, 10.031], [-0.07, 9.13, 10.699], [3.209, 3.678, 10.641], [-1.562, 6.435, 10.675], [0.045, 3.636, 10.73], [-4.796, 6.448, 10.894], [-3.197, 3.702, 10.805], [4.783, 6.543, 10.88], [1.599, 6.507, 10.814], [-0.195, 7.325, 12.305], [3.119, 7.333, 12.376], [0.307, 2.125, 12.556], [3.205, 3.804, 12.61], [1.347, 8.701, 13.272], [-3.926, 5.096, 12.828], [-0.337, 9.846, 14.452], [-2.409, 7.653, 14.368], [-5.55, 6.112, 14.081], [-2.29, 4.056, 15.143], [1.805, 4.65, 14.9], [1.663, 7.569, 14.85], [1.686, 1.189, 16.076], [-0.54, 6.742, 16.634], [3.926, 6.836, 16.634], [1.746, 9.235, 16.7], [-0.308, 3.588, 16.602], [3.91, 3.598, 16.565], [1.754, 7.465, 18.606], [-0.338, 1.924, 18.59], [-2.588, 7.469, 18.584], [1.746, 4.319, 18.588], [-0.378, 9.858, 18.626], [-2.49, 4.324, 18.618], [1.727, 1.225, 20.7], [-0.396, 6.724, 20.587], [3.906, 6.746, 20.642], [1.764, 9.17, 20.589], [-0.348, 3.582, 20.661], [3.824, 3.567, 20.637], [1.731, 7.511, 22.518], [-0.362, 1.962, 22.782], [-2.492, 7.369, 22.642], [1.742, 4.424, 22.914], [-0.436, 9.86, 22.522], [-2.465, 4.309, 22.653]]}, "structure_relaxed_in_r2scan": {"lattice_angstrom": [[6.377, 5.523, 0.0], [-6.377, 5.523, 0.0], [1.734, 0.839, 37.706]], "species": ["Ga", "Ga", "Ga", "N", "Y", "Y", "Y", "N", "N", "Y", "Y", "N", "N", "Y", "Ga", "Ga", "Ga", "N", "N", "N", "N", "N", "Ga", "N", "N", "Ga", "Ga", "N", "Ga", "Ga", "Ga", "Ga", "Ga", "Ga", "Ga", "Ga", "Ga", "Ga", "Ga", "N", "N", "N", "N", "N", "N", "N", "N", "Ga", "Ga", "Ga", "Ga", "Ga", "Ga", "Ga", "Ga", "N", "N", "N", "N", "N", "N", "N", "N", "Ga", "Ga", "Ga", "Ga", "Ga", "Ga", "Ga", "Ga", "N", "N", "N", "N", "N", "N", "N", "N", "Ga", "Ga", "Ga", "Ga", "Ga", "Ga", "Ga", "Ga", "N", "N", "N", "N", "N", "N", "N", "N", "Ga", "Ga", "Ga", "Ga", "Ga", "Ga", "Ga", "Ga", "N", "N", "N", "N", "N", "N", "N", "N", "Ga", "Ga", "Ga", "Ga", "Ga", "Ga", "Ga", "Ga", "N", "N", "N", "N", "N", "N", "N", "N", "Ga", "Ga", "Ga", "Ga", "Ga", "Ga", "Ga", "Ga", "N", "N", "N", "N", "N", "N", "N", "N", "Y", "Y", "Y", "Ga", "N", "Y", "Y", "Ga", "N", "Ga", "Y", "Ga", "Y", "Y", "Y", "Ga", "Ga", "Ga", "Ga", "Ga", "Ga", "Y", "Y", "Y", "Y", "Y", "Y", "Ga", "Ga", "Ga", "Ga", "Ga", "Ga", "Y", "Y", "Y"], "cartesian_positions_angstrom": [[-0.142, 8.442, -13.239], [2.598, 2.672, -13.258], [-2.174, 2.582, -12.85], [0.208, 4.78, -12.977], [2.166, 5.807, -12.757], [-1.784, 5.779, -12.767], [-6.143, 5.962, -12.756], [-0.227, 9.585, -11.619], [1.676, 2.011, -11.716], [1.78, 8.819, -11.038], [-2.154, 8.822, -10.726], [-1.962, 6.234, -10.602], [2.207, 5.091, -10.559], [0.436, 3.716, -11.031], [-3.95, 6.127, -10.577], [-1.455, 6.258, -8.678], [1.916, 5.985, -8.81], [1.963, 8.046, -8.973], [-1.29, 8.242, -8.733], [-2.992, 5.375, -7.561], [-1.505, 2.619, -7.436], [0.163, 5.473, -7.785], [0.384, 8.785, -7.85], [1.803, 2.629, -7.437], [0.179, 10.856, -7.502], [-3.109, 3.494, -7.98], [4.947, 6.27, -7.771], [3.321, 5.354, -7.538], [-4.638, 6.316, -8.204], [3.654, 3.374, -7.55], [0.169, 3.508, -8.127], [-3.111, 5.504, -5.571], [-1.64, 8.309, -5.479], [-1.587, 2.755, -5.452], [0.033, 5.559, -5.686], [1.491, 8.297, -5.596], [0.071, -0.056, -5.485], [1.606, 2.727, -5.485], [3.156, 5.53, -5.517], [-4.731, 6.404, -4.876], [3.114, 3.73, -4.796], [-3.212, 3.664, -4.897], [-1.553, 6.433, -4.9], [-0.044, 9.213, -4.791], [4.81, 6.414, -4.903], [0.007, 3.705, -4.923], [1.587, 6.459, -4.912], [-4.783, 6.443, -2.917], [3.188, 3.682, -2.917], [-3.188, 3.682, -2.917], [-1.594, 6.443, -2.917], [0.0, 9.204, -2.917], [4.783, 6.443, -2.917], [0.0, 3.682, -2.917], [1.594, 6.443, -2.917], [-3.188, 5.522, -2.277], [-1.594, 8.284, -2.277], [-1.594, 2.761, -2.277], [0.0, 5.522, -2.277], [1.594, 8.284, -2.277], [0.0, 0.0, -2.277], [1.594, 2.761, -2.277], [3.188, 5.522, -2.277], [-3.188, 5.522, -0.32], [-1.594, 8.284, -0.32], [-1.594, 2.761, -0.32], [0.0, 5.522, -0.32], [1.594, 8.284, -0.32], [0.0, 0.0, -0.32], [1.594, 2.761, -0.32], [3.188, 5.522, -0.32], [-4.783, 6.443, 0.32], [3.188, 3.682, 0.32], [-3.188, 3.682, 0.32], [-1.594, 6.443, 0.32], [0.0, 9.204, 0.32], [4.783, 6.443, 0.32], [0.0, 3.682, 0.32], [1.594, 6.443, 0.32], [-4.783, 6.443, 2.277], [3.188, 3.682, 2.277], [-3.188, 3.682, 2.277], [-1.594, 6.443, 2.277], [0.0, 9.204, 2.277], [4.783, 6.443, 2.277], [0.0, 3.682, 2.277], [1.594, 6.443, 2.277], [-3.188, 5.522, 2.917], [-1.594, 8.284, 2.917], [-1.594, 2.761, 2.917], [0.0, 5.522, 2.917], [1.594, 8.284, 2.917], [0.0, 0.0, 2.917], [1.594, 2.761, 2.917], [3.188, 5.522, 2.917], [-3.191, 5.523, 4.866], [-1.595, 8.284, 4.873], [-1.593, 2.758, 4.87], [0.002, 5.519, 4.865], [1.59, 8.286, 4.868], [-0.004, 0.003, 4.866], [1.591, 2.755, 4.866], [3.189, 5.527, 4.868], [-4.787, 6.438, 5.516], [3.18, 3.686, 5.497], [-3.188, 3.682, 5.496], [-1.592, 6.435, 5.5], [-0.001, 9.213, 5.506], [4.782, 6.442, 5.523], [0.002, 3.679, 5.505], [1.593, 6.444, 5.508], [3.171, 3.683, 7.442], [0.01, 3.673, 7.456], [1.592, 6.446, 7.459], [-0.01, 9.231, 7.462], [-3.186, 3.684, 7.439], [4.792, 6.444, 7.485], [-4.806, 6.43, 7.473], [-1.582, 6.428, 7.449], [-1.608, 8.278, 8.018], [1.597, 2.745, 8.1], [1.594, 8.294, 8.063], [-1.598, 2.775, 8.086], [3.184, 5.528, 8.112], [0.017, 5.508, 8.109], [6.366, 5.528, 8.173], [-3.194, 5.522, 8.084], [-1.634, 8.28, 9.941], [1.604, 2.717, 10.059], [1.566, 8.378, 9.991], [-1.563, 2.821, 10.033], [3.183, 5.518, 10.057], [0.029, 5.429, 10.072], [6.327, 5.504, 10.205], [-3.143, 5.542, 10.016], [-0.075, 9.14, 10.669], [3.195, 3.671, 10.641], [-1.562, 6.437, 10.671], [0.037, 3.622, 10.756], [-4.775, 6.418, 10.858], [-3.194, 3.703, 10.759], [4.746, 6.529, 10.815], [1.588, 6.519, 10.791], [-0.181, 7.366, 12.296], [3.138, 7.368, 12.346], [0.273, 2.39, 12.863], [3.206, 3.824, 12.61], [1.384, 8.744, 13.22], [-3.925, 5.204, 12.781], [-0.279, 9.903, 14.477], [-2.291, 7.667, 14.396], [-5.51, 6.191, 14.098], [-2.117, 4.032, 14.982], [2.01, 4.724, 14.959], [1.685, 7.648, 14.816], [1.766, 1.255, 16.112], [-0.43, 6.767, 16.626], [4.034, 6.877, 16.585], [1.854, 9.282, 16.66], [-0.174, 3.63, 16.532], [4.037, 3.609, 16.611], [1.861, 7.511, 18.557], [-0.24, 1.979, 18.546], [-2.523, 7.51, 18.57], [1.819, 4.387, 18.636], [-0.255, 9.916, 18.616], [-2.373, 4.372, 18.585], [1.812, 1.257, 20.704], [-0.291, 6.768, 20.577], [4.018, 6.8, 20.606], [1.877, 9.204, 20.555], [-0.284, 3.601, 20.642], [3.942, 3.554, 20.594], [1.861, 7.532, 22.506], [-0.292, 2.011, 22.744], [-2.398, 7.382, 22.592], [1.857, 4.47, 22.833], [-0.329, 9.917, 22.44], [-2.407, 4.32, 22.716]]}}, {"contact_face": "(111)", "contact_strains_percent": [-2.0, -5.9], "area_angstrom2": 61.6, "formula": "Ga74N60Y20", "electron_barrier_eV": 0.05, "hole_barrier_eV": 3.1, "interface_energy_J_per_m2": 0.88, "rough_electron_barrier_at_the_opposite_face_eV": 1.39, "depth_of_the_deepest_atom_whose_bonding_differs_from_the_bulks_angstrom": 5.2, "k_mesh": [6, 2, 1], "largest_force_eV_per_angstrom": 0.074, "relaxation_settled": true, "thickest_mixed_layer_angstrom": 1.8, "contact_atoms": 38, "contact_atoms_over_3.6_angstrom_from_the_semiconductors": 20, "structure_from_the_learned_potential": {"lattice_angstrom": [[4.783, 2.761, 0.0], [-7.971, 8.284, 0.0], [5.157, -5.181, 35.943]], "species": ["Ga", "Ga", "Y", "Y", "Ga", "Ga", "Y", "Y", "N", "N", "Ga", "Y", "Ga", "N", "Y", "Y", "N", "Y", "Ga", "N", "Ga", "Ga", "N", "N", "N", "N", "Ga", "N", "Ga", "Ga", "N", "Ga", "Ga", "Ga", "Ga", "Ga", "Ga", "Ga", "Ga", "N", "N", "N", "N", "N", "N", "N", "Ga", "Ga", "Ga", "Ga", "Ga", "Ga", "Ga", "N", "N", "N", "N", "N", "N", "N", "Ga", "Ga", "Ga", "Ga", "Ga", "Ga", "Ga", "N", "N", "N", "N", "N", "N", "N", "Ga", "Ga", "Ga", "Ga", "Ga", "Ga", "Ga", "N", "N", "N", "N", "N", "N", "N", "Ga", "Ga", "Ga", "Ga", "Ga", "Ga", "Ga", "N", "N", "N", "N", "N", "N", "N", "Ga", "Ga", "Ga", "Ga", "Ga", "Ga", "Ga", "N", "N", "N", "N", "N", "N", "N", "Ga", "Ga", "Ga", "Ga", "Ga", "Ga", "Ga", "N", "N", "N", "N", "N", "N", "N", "Y", "Y", "Y", "Y", "Ga", "Ga", "Ga", "Ga", "Y", "Y", "Y", "Y", "Ga", "Ga", "Ga", "Ga", "Ga", "Ga", "Y", "Y", "Y", "Y", "Ga", "Ga"], "cartesian_positions_angstrom": [[-1.178, 7.816, -14.398], [0.418, 2.297, -13.978], [-2.707, 10.445, -13.913], [-0.831, 4.882, -13.764], [1.153, 7.064, -13.797], [-5.442, 9.905, -13.138], [-3.983, 7.197, -13.357], [2.666, 4.618, -12.265], [-2.428, 9.859, -11.812], [-1.012, 3.851, -11.715], [-5.778, 8.28, -11.216], [-1.254, 8.062, -11.376], [0.089, 5.265, -10.649], [-4.259, 6.922, -11.047], [-2.814, 4.9, -10.893], [0.539, 2.465, -10.745], [3.546, 3.869, -10.236], [-3.728, 10.061, -10.097], [-4.554, 6.705, -8.943], [-1.494, 8.466, -9.129], [-1.258, 6.52, -8.71], [3.251, 3.916, -8.269], [-2.983, 5.626, -8.783], [1.688, 2.846, -7.647], [-1.524, 2.943, -7.502], [-4.556, 8.264, -7.725], [-6.234, 9.192, -8.172], [-3.082, 11.015, -7.633], [0.074, 3.952, -8.201], [-2.596, 8.931, -7.572], [0.046, 5.784, -7.452], [-3.107, 4.164, -7.547], [-4.759, 8.242, -5.56], [-3.183, 5.481, -5.493], [-1.627, 8.3, -5.51], [-1.555, 2.764, -5.508], [-0.038, 5.561, -5.487], [0.001, 0.007, -5.573], [1.619, 2.781, -5.588], [-6.36, 9.204, -4.972], [-4.78, 6.432, -4.882], [-3.257, 9.244, -4.843], [-3.178, 3.611, -4.819], [-1.618, 6.462, -4.849], [3.204, 3.682, -4.928], [0.03, 3.694, -4.909], [-6.377, 9.204, -2.917], [-4.783, 6.443, -2.917], [-3.188, 9.204, -2.917], [-3.188, 3.682, -2.917], [-1.594, 6.443, -2.917], [3.188, 3.682, -2.917], [0.0, 3.682, -2.917], [-4.783, 8.284, -2.277], [-3.188, 5.522, -2.277], [-1.594, 8.284, -2.277], [-1.594, 2.761, -2.277], [0.0, 5.522, -2.277], [0.0, 0.0, -2.277], [1.594, 2.761, -2.277], [-4.783, 8.284, -0.32], [-3.188, 5.522, -0.32], [-1.594, 8.284, -0.32], [-1.594, 2.761, -0.32], [0.0, 5.522, -0.32], [0.0, 0.0, -0.32], [1.594, 2.761, -0.32], [-6.377, 9.204, 0.32], [-4.783, 6.443, 0.32], [-3.188, 9.204, 0.32], [-3.188, 3.682, 0.32], [-1.594, 6.443, 0.32], [3.188, 3.682, 0.32], [0.0, 3.682, 0.32], [-6.377, 9.204, 2.277], [-4.783, 6.443, 2.277], [-3.188, 9.204, 2.277], [-3.188, 3.682, 2.277], [-1.594, 6.443, 2.277], [3.188, 3.682, 2.277], [0.0, 3.682, 2.277], [-4.783, 8.284, 2.917], [-3.188, 5.522, 2.917], [-1.594, 8.284, 2.917], [-1.594, 2.761, 2.917], [0.0, 5.522, 2.917], [0.0, 0.0, 2.917], [1.594, 2.761, 2.917], [-4.782, 8.295, 4.864], [-3.192, 5.53, 4.85], [-1.589, 8.293, 4.855], [-1.595, 2.756, 4.859], [-0.003, 5.518, 4.855], [0.003, 0.009, 4.868], [1.6, 2.76, 4.856], [-6.374, 9.212, 5.538], [-4.779, 6.454, 5.522], [-3.18, 9.207, 5.519], [-3.193, 3.689, 5.495], [-1.6, 6.449, 5.502], [3.184, 3.678, 5.53], [0.003, 3.673, 5.504], [-1.604, 6.446, 7.423], [0.013, 3.646, 7.434], [-3.195, 3.685, 7.415], [-3.168, 9.218, 7.447], [-4.768, 6.469, 7.451], [3.161, 3.672, 7.472], [1.595, 0.955, 7.483], [-0.017, 5.504, 8.036], [-1.609, 2.774, 8.079], [-0.0, 0.002, 8.11], [-1.566, 8.283, 8.107], [-4.765, 8.314, 8.124], [-3.188, 5.52, 8.112], [1.582, 2.773, 8.207], [-0.064, 5.423, 9.915], [-1.677, 2.791, 9.986], [-0.039, 0.057, 10.018], [-1.476, 8.262, 10.013], [-4.73, 8.403, 10.032], [-3.199, 5.422, 10.029], [1.601, 2.806, 10.224], [-3.301, 3.613, 10.719], [3.224, 3.754, 10.759], [-3.061, 9.17, 10.825], [-6.397, 9.192, 10.804], [-1.568, 6.41, 10.788], [-4.727, 6.538, 10.79], [-0.085, 3.685, 10.857], [-6.455, 7.505, 12.327], [0.308, 5.816, 12.643], [-3.077, 7.13, 12.325], [-0.693, 2.139, 12.61], [-4.005, 10.433, 14.266], [-2.258, 4.714, 14.397], [-4.909, 5.744, 14.306], [1.6, 3.46, 14.299], [-6.121, 8.651, 15.656], [0.264, 5.853, 16.141], [-0.964, 2.289, 16.272], [-2.761, 7.788, 15.575], [4.083, 2.077, 16.843], [-2.398, 4.884, 17.128], [-4.998, 5.955, 16.904], [1.6, 3.336, 16.848], [-4.259, 8.026, 18.244], [2.084, 5.397, 18.78], [-4.064, 5.249, 19.714], [2.319, 2.158, 19.242], [5.805, 1.616, 19.216], [-0.522, 4.538, 19.682], [-1.746, 7.036, 18.399], [-0.441, 1.6, 19.691]]}, "structure_relaxed_in_r2scan": {"lattice_angstrom": [[4.783, 2.761, 0.0], [-7.971, 8.284, 0.0], [4.999, -5.131, 36.001]], "species": ["Ga", "Ga", "Y", "Y", "Ga", "Ga", "Y", "Y", "N", "N", "Ga", "Y", "Ga", "N", "Y", "Y", "N", "Y", "Ga", "N", "Ga", "Ga", "N", "N", "N", "N", "Ga", "N", "Ga", "Ga", "N", "Ga", "Ga", "Ga", "Ga", "Ga", "Ga", "Ga", "Ga", "N", "N", "N", "N", "N", "N", "N", "Ga", "Ga", "Ga", "Ga", "Ga", "Ga", "Ga", "N", "N", "N", "N", "N", "N", "N", "Ga", "Ga", "Ga", "Ga", "Ga", "Ga", "Ga", "N", "N", "N", "N", "N", "N", "N", "Ga", "Ga", "Ga", "Ga", "Ga", "Ga", "Ga", "N", "N", "N", "N", "N", "N", "N", "Ga", "Ga", "Ga", "Ga", "Ga", "Ga", "Ga", "N", "N", "N", "N", "N", "N", "N", "Ga", "Ga", "Ga", "Ga", "Ga", "Ga", "Ga", "N", "N", "N", "N", "N", "N", "N", "Ga", "Ga", "Ga", "Ga", "Ga", "Ga", "Ga", "N", "N", "N", "N", "N", "N", "N", "Y", "Y", "Y", "Y", "Ga", "Ga", "Ga", "Ga", "Y", "Y", "Y", "Y", "Ga", "Ga", "Ga", "Ga", "Ga", "Ga", "Y", "Y", "Y", "Y", "Ga", "Ga"], "cartesian_positions_angstrom": [[-1.188, 7.881, -14.435], [0.34, 2.336, -13.884], [-2.685, 10.492, -13.832], [-0.847, 4.966, -13.836], [1.137, 7.14, -13.793], [-5.46, 9.965, -13.08], [-3.971, 7.277, -13.379], [2.66, 4.626, -12.262], [-2.431, 9.897, -11.751], [-0.919, 3.855, -11.806], [-5.767, 8.315, -11.176], [-1.237, 8.109, -11.379], [0.125, 5.275, -10.672], [-4.261, 6.968, -11.026], [-2.782, 4.882, -10.921], [0.526, 2.443, -10.691], [3.539, 3.861, -10.208], [-3.711, 10.051, -10.02], [-4.545, 6.695, -8.94], [-1.499, 8.462, -9.121], [-1.258, 6.51, -8.727], [3.238, 3.918, -8.247], [-2.967, 5.622, -8.853], [1.679, 2.842, -7.627], [-1.528, 2.94, -7.482], [-4.544, 8.265, -7.702], [-6.23, 9.184, -8.2], [-3.071, 10.992, -7.615], [0.063, 3.951, -8.182], [-2.588, 8.915, -7.558], [0.059, 5.783, -7.465], [-3.106, 4.193, -7.563], [-4.755, 8.237, -5.572], [-3.187, 5.476, -5.53], [-1.618, 8.288, -5.498], [-1.567, 2.776, -5.503], [-0.029, 5.576, -5.497], [0.006, -0.001, -5.573], [1.616, 2.78, -5.584], [-6.36, 9.203, -4.956], [-4.783, 6.436, -4.867], [-3.253, 9.238, -4.827], [-3.178, 3.607, -4.794], [-1.616, 6.453, -4.838], [3.209, 3.682, -4.917], [0.028, 3.698, -4.9], [-6.377, 9.204, -2.917], [-4.783, 6.443, -2.917], [-3.188, 9.204, -2.917], [-3.188, 3.682, -2.917], [-1.594, 6.443, -2.917], [3.188, 3.682, -2.917], [0.0, 3.682, -2.917], [-4.783, 8.284, -2.277], [-3.188, 5.522, -2.277], [-1.594, 8.284, -2.277], [-1.594, 2.761, -2.277], [0.0, 5.522, -2.277], [0.0, 0.0, -2.277], [1.594, 2.761, -2.277], [-4.783, 8.284, -0.32], [-3.188, 5.522, -0.32], [-1.594, 8.284, -0.32], [-1.594, 2.761, -0.32], [0.0, 5.522, -0.32], [0.0, 0.0, -0.32], [1.594, 2.761, -0.32], [-6.377, 9.204, 0.32], [-4.783, 6.443, 0.32], [-3.188, 9.204, 0.32], [-3.188, 3.682, 0.32], [-1.594, 6.443, 0.32], [3.188, 3.682, 0.32], [0.0, 3.682, 0.32], [-6.377, 9.204, 2.277], [-4.783, 6.443, 2.277], [-3.188, 9.204, 2.277], [-3.188, 3.682, 2.277], [-1.594, 6.443, 2.277], [3.188, 3.682, 2.277], [0.0, 3.682, 2.277], [-4.783, 8.284, 2.917], [-3.188, 5.522, 2.917], [-1.594, 8.284, 2.917], [-1.594, 2.761, 2.917], [0.0, 5.522, 2.917], [0.0, 0.0, 2.917], [1.594, 2.761, 2.917], [-4.78, 8.289, 4.868], [-3.19, 5.522, 4.855], [-1.588, 8.285, 4.86], [-1.592, 2.751, 4.865], [-0.0, 5.512, 4.86], [0.005, 0.004, 4.872], [1.601, 2.754, 4.862], [-6.372, 9.206, 5.532], [-4.777, 6.446, 5.514], [-3.177, 9.202, 5.509], [-3.191, 3.682, 5.492], [-1.596, 6.442, 5.499], [3.187, 3.674, 5.522], [0.006, 3.669, 5.502], [-1.598, 6.433, 7.434], [0.018, 3.64, 7.446], [-3.193, 3.675, 7.427], [-3.16, 9.207, 7.45], [-4.763, 6.455, 7.457], [3.165, 3.663, 7.479], [1.601, 0.945, 7.493], [-0.011, 5.497, 8.037], [-1.605, 2.764, 8.063], [0.004, -0.01, 8.094], [-1.56, 8.272, 8.097], [-4.754, 8.3, 8.1], [-3.184, 5.511, 8.106], [1.589, 2.763, 8.189], [-0.049, 5.418, 9.941], [-1.663, 2.778, 9.994], [-0.035, 0.044, 10.026], [-1.481, 8.244, 10.028], [-4.711, 8.371, 10.033], [-3.19, 5.418, 10.048], [1.599, 2.784, 10.251], [-3.291, 3.602, 10.711], [3.226, 3.742, 10.739], [-3.058, 9.163, 10.795], [-6.374, 9.168, 10.753], [-1.569, 6.396, 10.766], [-4.717, 6.526, 10.774], [-0.086, 3.664, 10.822], [-6.448, 7.488, 12.324], [0.296, 5.792, 12.704], [-3.039, 7.057, 12.426], [-0.804, 2.154, 12.695], [-4.045, 10.374, 14.214], [-2.286, 4.682, 14.433], [-5.004, 5.68, 14.314], [1.597, 3.473, 14.155], [-6.167, 8.567, 15.582], [0.294, 5.808, 16.292], [-1.024, 2.188, 16.54], [-2.805, 7.654, 15.658], [4.046, 1.965, 16.81], [-2.407, 4.902, 17.215], [-5.066, 5.95, 16.924], [1.612, 3.095, 16.588], [-4.35, 8.13, 18.258], [2.016, 5.594, 18.972], [-4.109, 5.427, 19.717], [2.232, 2.411, 19.18], [5.7, 1.818, 19.226], [-0.61, 4.732, 19.901], [-1.785, 7.151, 18.478], [-0.518, 1.784, 19.801]]}}], "notes_on_the_results": {"notes": ["in cells 1 and 2 one or more of the contact's atoms have at least four N neighbours, as in their nitride, which the mixed layer's thickness can miss; the barrier is that of this reacted interface", "at electron barriers under 0.29 eV the Fermi level is inside r²SCAN's own conduction band, whose electrons may hold the barrier up", "in all of its cells the two crystals have mixed, so the interface isn't abrupt: the barrier there is that of the mixed layer found, and not of the contact's own crystal and face, and the interface energy includes the heat of that reaction, as far as this thin cell and short search let it go", "the search could add or remove atoms at the chemical potentials given, as if from a reservoir, and the interface energy includes what that gained; had the two crystals been their only source, with pure elements left over, the same cells would give 1.51 J/m², or less if those elements reacted in turn", "in cell 3 the thin contact has sheared, changed its structure or lost its order, as most atoms in its middle have left its crystal's sites, and the interface energy includes what that gained"]}, "run_times": ["structure search with the learned potential PET-MAD, 3 runs (119 to 179 atoms): 445 to 547 s each on 16 vCPUs (AMD EPYC, Intel Xeon).", "r²SCAN relaxation in our DFT code, 3 runs (119 to 179 atoms): 188 to 848 s each on 16 vCPUs (AMD EPYC).", "r²SCAN single point in our DFT code (119 atoms): 625 s on 16 vCPUs (AMD EPYC).", "r²SCAN single point in our DFT code, 2 runs (154 to 179 atoms): 120 to 253 s each on 16 vCPUs (AMD EPYC)."]}